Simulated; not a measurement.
{"series": "H in the O vacancy + H on a nearby anion → the vacancy + H₂, in a cell of charge +2, at the vacancy that O133 leaves in a stack of amorphous HfO₂ on amorphous InGa₃Zn₂O₈, and in stacks made from the same glass, by the channel's share of In among In and Ga", "what_changes": "the channel's share of In among In and Ga, and with it the glass's own bonds and built-in field, as it rearranged when its cations were replaced. So a change between members is partly an accident of this small cell, and needn't have the sign of the mean over a film", "about": "These values are gathered from the members' own records, and the series may have further members that aren't given here. A pair of members is compared in the methods that have both. The methods disagree on it if two put it in opposite orders, each by more than any stated margin, and it's otherwise too close to tell if one is within that margin. Signs are counted likewise. A percentage is null where the mean size is within the margin. Agreement between methods doesn't show that they're right.", "quantities": [{"quantity": "the barrier from the start, in eV", "methods_and_checks": ["Plane-wave PAW DFT, with waves that fade out about a cutoff of 510 eV and end at 561, the one k-point (¼, ¼, ¼) and 0.01 eV of Gaussian smearing. A learned potential proposed each route, and r²SCAN and HSE06 each relaxed its ends and its elastic band, unless a member's note says otherwise. The other hybrids are single points on HSE06's path, and the other functionals on r²SCAN's. Each member has its own lowest route, so the partner atoms can differ, as well as what the series changes. A route has a start and an end. Each is this route's own local minimum, with the reactants or the products side by side, and their lowest form can lie well under it. Against 10 measured activation energies of H₂'s reaction with dangling bonds and of the H's loss, with zero-point terms, HSE06 was 0.35 eV off on average (16% of their size). That missed our marks, but beat predicting no change between like cases. The others' mean misses were: HISS 0.36 eV (17%), r²SCAN 0.39 eV (18%). At the Si and Ge of a channel, its barriers counted from H₂ in the gas were on average 0.33 eV too low (21%), and its energies to free an H atom 0.48 eV too high (18%). Some of the measured barriers count from H₂ dissolved in the oxide, which could move that first error by 0.1 eV (6%) either way. Those are all in Si, SiGe, SiC or SiO₂, and no other material's, passivant's or step's energy was checked."], "members": [{"member": "25%: a vacancy of O, with amorphous InGa₃Zn₂O₈", "HSE06": 0.7, "HISS": 0.62, "r²SCAN": 0.7}, {"member": "50%: a vacancy of O, with amorphous InGaZnO₄", "note": "In HSE06 and r²SCAN the program warned that an end may lie above its minimum, which would make the barrier from it too low. In HSE06 an atom over 5 Å away moves by over 0.4 Å between the ends, so the energies may include a change in the stack itself. In HSE06 and r²SCAN the top still has the end's bonds unstretched. They change between other images, where a top of their own wasn't climbed, and could be higher. In HSE06 the path dips at least 0.19 eV under its start on that side of the top, so the barrier from that dip is higher. In r²SCAN the path dips at least 0.07 eV under its start on that side of the top, so the barrier from that dip is higher. The two paths differ in whether In37–O220, O67–Hf145, Hf153–O184, In31–O61, Zn52–O220 and Zn43–O69 change, so some of the functionals' spread may come from that.", "HSE06": 1.22, "HISS": 1.11, "r²SCAN": 1.36}, {"member": "75%: a vacancy of O, with amorphous In₃GaZn₂O₈", "note": "An H lies between its bonds at only one of HSE06's and r²SCAN's tops. So r²SCAN's zero-point terms may not suit the hybrids' barriers, and neither the hybrids' rates nor an isotope ratio is given.", "HSE06": 1.32, "HISS": 1.36, "r²SCAN": 1.3}], "agreement": {"margin": 0.05, "all methods": {"on_each_member's_sign": {"agree": 3, "disagree": 0}, "on_each_pair's_order": {"agree": 2, "disagree": 1}}, "HISS against HSE06": {"on_each_member's_sign": {"agree": 3, "disagree": 0}, "on_each_pair's_order": {"agree": 3, "disagree": 0}, "mean_difference": -0.05, "mean_absolute_difference_as_percent_of_the_mean_size": 7.1, "mean_absolute_difference_in_changes_between_members_as_percent_of_their_mean_size": 24.2}, "r²SCAN against HSE06": {"on_each_member's_sign": {"agree": 3, "disagree": 0}, "on_each_pair's_order": {"agree": 2, "disagree": 1}, "mean_difference": 0.04, "mean_absolute_difference_as_percent_of_the_mean_size": 4.9, "mean_absolute_difference_in_changes_between_members_as_percent_of_their_mean_size": 25.8}}}, {"quantity": "the reverse barrier, in eV", "methods_and_checks": ["Plane-wave PAW DFT, with waves that fade out about a cutoff of 510 eV and end at 561, the one k-point (¼, ¼, ¼) and 0.01 eV of Gaussian smearing. A learned potential proposed each route, and r²SCAN and HSE06 each relaxed its ends and its elastic band, unless a member's note says otherwise. The other hybrids are single points on HSE06's path, and the other functionals on r²SCAN's. Each member has its own lowest route, so the partner atoms can differ, as well as what the series changes. A route has a start and an end. Each is this route's own local minimum, with the reactants or the products side by side, and their lowest form can lie well under it. Against 10 measured activation energies of H₂'s reaction with dangling bonds and of the H's loss, with zero-point terms, HSE06 was 0.35 eV off on average (16% of their size). That missed our marks, but beat predicting no change between like cases. The others' mean misses were: HISS 0.36 eV (17%), r²SCAN 0.39 eV (18%). At the Si and Ge of a channel, its barriers counted from H₂ in the gas were on average 0.33 eV too low (21%), and its energies to free an H atom 0.48 eV too high (18%). Some of the measured barriers count from H₂ dissolved in the oxide, which could move that first error by 0.1 eV (6%) either way. Those are all in Si, SiGe, SiC or SiO₂, and no other material's, passivant's or step's energy was checked."], "members": [{"member": "25%: a vacancy of O, with amorphous InGa₃Zn₂O₈", "HSE06": 0.45, "HISS": 0.69, "r²SCAN": 0.36}, {"member": "50%: a vacancy of O, with amorphous InGaZnO₄", "note": "In HSE06 and r²SCAN the program warned that an end may lie above its minimum, which would make the barrier from it too low. In HSE06 an atom over 5 Å away moves by over 0.4 Å between the ends, so the energies may include a change in the stack itself. In HSE06 and r²SCAN the top still has the end's bonds unstretched. They change between other images, where a top of their own wasn't climbed, and could be higher. In HSE06 the path dips at least 0.19 eV under its start on that side of the top, so the barrier from that dip is higher. In r²SCAN the path dips at least 0.07 eV under its start on that side of the top, so the barrier from that dip is higher. The two paths differ in whether In37–O220, O67–Hf145, Hf153–O184, In31–O61, Zn52–O220 and Zn43–O69 change, so some of the functionals' spread may come from that.", "HSE06": 0.82, "HISS": 0.87, "r²SCAN": 0.82}, {"member": "75%: a vacancy of O, with amorphous In₃GaZn₂O₈", "note": "An H lies between its bonds at only one of HSE06's and r²SCAN's tops. So r²SCAN's zero-point terms may not suit the hybrids' barriers, and neither the hybrids' rates nor an isotope ratio is given.", "HSE06": 0.15, "HISS": 0.29, "r²SCAN": 0.1}], "agreement": {"margin": 0.05, "all methods": {"on_each_member's_sign": {"agree": 3, "disagree": 0}, "on_each_pair's_order": {"agree": 3, "disagree": 0}}, "HISS against HSE06": {"on_each_member's_sign": {"agree": 3, "disagree": 0}, "on_each_pair's_order": {"agree": 3, "disagree": 0}, "mean_difference": 0.143, "mean_absolute_difference_as_percent_of_the_mean_size": 30.3, "mean_absolute_difference_in_changes_between_members_as_percent_of_their_mean_size": 28.4}, "r²SCAN against HSE06": {"on_each_member's_sign": {"agree": 3, "disagree": 0}, "on_each_pair's_order": {"agree": 3, "disagree": 0}, "mean_difference": -0.0467, "mean_absolute_difference_as_percent_of_the_mean_size": 9.9, "mean_absolute_difference_in_changes_between_members_as_percent_of_their_mean_size": 13.4}}}, {"quantity": "the reaction energy, in eV", "methods_and_checks": ["Plane-wave PAW DFT, with waves that fade out about a cutoff of 510 eV and end at 561, the one k-point (¼, ¼, ¼) and 0.01 eV of Gaussian smearing. A learned potential proposed each route, and r²SCAN and HSE06 each relaxed its ends and its elastic band, unless a member's note says otherwise. The other hybrids are single points on HSE06's path, and the other functionals on r²SCAN's. Each member has its own lowest route, so the partner atoms can differ, as well as what the series changes. A route has a start and an end. Each is this route's own local minimum, with the reactants or the products side by side, and their lowest form can lie well under it. Against 10 measured activation energies of H₂'s reaction with dangling bonds and of the H's loss, with zero-point terms, HSE06 was 0.35 eV off on average (16% of their size). That missed our marks, but beat predicting no change between like cases. The others' mean misses were: HISS 0.36 eV (17%), r²SCAN 0.39 eV (18%). At the Si and Ge of a channel, its barriers counted from H₂ in the gas were on average 0.33 eV too low (21%), and its energies to free an H atom 0.48 eV too high (18%). Some of the measured barriers count from H₂ dissolved in the oxide, which could move that first error by 0.1 eV (6%) either way. Those are all in Si, SiGe, SiC or SiO₂, and no other material's, passivant's or step's energy was checked."], "members": [{"member": "25%: a vacancy of O, with amorphous InGa₃Zn₂O₈", "HSE06": 0.25, "HISS": -0.06, "r²SCAN": 0.34}, {"member": "50%: a vacancy of O, with amorphous InGaZnO₄", "note": "In HSE06 and r²SCAN the program warned that an end may lie above its minimum, which would make the barrier from it too low. In HSE06 an atom over 5 Å away moves by over 0.4 Å between the ends, so the energies may include a change in the stack itself. In HSE06 and r²SCAN the top still has the end's bonds unstretched. They change between other images, where a top of their own wasn't climbed, and could be higher. In HSE06 the path dips at least 0.19 eV under its start on that side of the top, so the barrier from that dip is higher. In r²SCAN the path dips at least 0.07 eV under its start on that side of the top, so the barrier from that dip is higher. The two paths differ in whether In37–O220, O67–Hf145, Hf153–O184, In31–O61, Zn52–O220 and Zn43–O69 change, so some of the functionals' spread may come from that.", "HSE06": 0.4, "HISS": 0.24, "r²SCAN": 0.54}, {"member": "75%: a vacancy of O, with amorphous In₃GaZn₂O₈", "note": "An H lies between its bonds at only one of HSE06's and r²SCAN's tops. So r²SCAN's zero-point terms may not suit the hybrids' barriers, and neither the hybrids' rates nor an isotope ratio is given.", "HSE06": 1.17, "HISS": 1.07, "r²SCAN": 1.2}], "agreement": {"margin": 0.05, "all methods": {"on_each_member's_sign": {"agree": 2, "disagree": 1}, "on_each_pair's_order": {"agree": 3, "disagree": 0}}, "HISS against HSE06": {"on_each_member's_sign": {"agree": 2, "disagree": 1}, "on_each_pair's_order": {"agree": 3, "disagree": 0}, "mean_difference": -0.19, "mean_absolute_difference_as_percent_of_the_mean_size": 31.3, "mean_absolute_difference_in_changes_between_members_as_percent_of_their_mean_size": 22.8}, "r²SCAN against HSE06": {"on_each_member's_sign": {"agree": 3, "disagree": 0}, "on_each_pair's_order": {"agree": 3, "disagree": 0}, "mean_difference": 0.0867, "mean_absolute_difference_as_percent_of_the_mean_size": 14.3, "mean_absolute_difference_in_changes_between_members_as_percent_of_their_mean_size": 12.0}}}]}